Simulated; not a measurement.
{"formula": "Hf2VS4", "space_group": "C2/m", "property": "magnetic moments under pressure", "method": {"name": "r²SCAN, from cells of slightly less and more volume with the shape and atoms relaxed, at 0 K", "program": "dft", "known_error": "In our tests of r²SCAN on three strongly magnetic metals, the net moment's fall with pressure was within 12% of the measured one in two of them, but three times too small in YFe₂, and in 29 crystals whose d ln m/d ln V was 1 or more, another meta-GGA found no magnetic order in half, and typically differed by a factor of two in the rest."}, "notes": ["The values leave out spin–orbit coupling.", "The remaining notes are on the crystal's structure and ground state.", "Without a U, r²SCAN can turn an insulating sulfide or selenide with moments into a metal, as r²SCAN did GaV₄S₈ in our tests, though most such metals had no gap in HSE06 either.", "r²SCAN can give a metal moments that are too large, or that the real one lacks, and can choose the wrong order."], "structure": {"cell": {"a": 13.562, "b": 3.501, "c": 6.182, "beta": 117.24}, "sites": [["Hf", "4i", 0.2569, 0, 0.2451], ["V", "2a", 0, 0, 0], ["S", "4i", 0.1181, 0, 0.7935], ["S", "4i", 0.3759, 0, 0.7138]], "relaxed_in": "r²SCAN", "starting_structure": "a calculated one from the Alexandria database"}, "values": {"log_moment_slope_with_log_volume": 1.03, "hydrostatic_bulk_modulus_GPa": 86.4}, "ground_state": {"method": "r²SCAN", "program": "dft", "energy_above_hull_meV_per_atom": 23, "magnetic_order": "antiferromagnetic"}, "notes_on_the_results": {"notes": ["With 2% less and more volume (steps of 0.02 in ln V), and the shape and atoms relaxed, in the same magnetic order, the pressure changes by +1.81 and −1.65 GPa, which is a bulk modulus of 86.4 GPa. Each 1% of volume changes a by 0.33%, b by 0.32% and c by 0.31%, and the angles too.", "The integral of the spin density's size, which is 0.41 μB per atom, changes by −2.07% when squeezed and by +2.04% when stretched, so d ln m/d ln V is 1.03."]}, "run_times": {"this_property": ["r²SCAN relaxation in a fixed cell, 9 runs (28 atoms, 168 k-points, spin-polarised): from 92 s to 5.3 min (both of those: 3 steps) on 16 vCPUs, summing to 31 min."]}}